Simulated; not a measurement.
{"formula": "YbPd2Sn", "space_group": "Fm-3m", "property": "magnetic ground state among collinear orders", "method": {"name": "r²SCAN", "program": "dft", "known_error": "On compounds of Ce, Yb and the actinides in our tests, it told rightly whether a magnet has a net moment or is an antiferromagnet in 29 of 41, and gave moments to 30 of 43 that have no magnetic order."}, "notes": ["The moments are spins alone, and a site's is that within a sphere whose radius is about 0.4 of its atom's shortest bond.", "The values with spin–orbit coupling rest on a further run, with no atom moved and the spins started along c. All the others leave it out.", "A real form can lie above another if it is made at high pressure or temperature. DFT can also misrank two forms, as r²SCAN puts rutile above anatase, and hcp Co above bcc.", "r²SCAN binds trivalent Yb too weakly, by about 0.6 eV for each Yb atom beyond its usual error, and divalent YbCl₂ by 0.4, in our tests against measurement. It also puts Yb's filled 4f levels too high, which narrows the gap of a compound of divalent Yb or closes it.", "r²SCAN can give a metal moments that are too large, or that the real one lacks, and can choose the wrong order."], "caution": "Some of these results are doubtful; see the notes after them.", "values": {"magnetic_order": "ferromagnetic", "kind_of_order_is_decided_in_this_method": false, "net_moment_μB_per_formula_unit": 0.41, "magnetisation_T": 0.063, "site_moments_μB": {"Yb": 0.41}, "spin_polarisation_at_fermi_level_percent": -72, "with_spin_orbit": {"sizes_of_spin_moments_μB": {"Yb": 0.29}, "net_spin_moment_μB_per_formula_unit": 0.28}, "without_it_on_the_same_k_points": {"sizes_of_spin_moments_μB": {"Yb": 0.4}, "net_spin_moment_μB_per_formula_unit": 0.4}, "list_of_orders": [{"order": "parallel spins", "energy_meV_per_magnetic_atom": 0}, {"order": "spins opposed in half of the Yb–Yb pairs at 4.75 Å and all at 6.72 Å", "energy_meV_per_magnetic_atom": 2.3}, {"order": "spins opposed in 2/3 of the Yb–Yb pairs at 4.75 Å and none at 6.72 Å", "energy_meV_per_magnetic_atom": 2.5}, {"order": "spins opposed in 2/3 of the Yb–Yb pairs at 4.75 Å and 1/3 at 6.72 Å", "energy_meV_per_magnetic_atom": 5.0}]}, "measured": ["The measured magnetic order is antiferromagnetic, k = (0, 0, 1), by neutron diffraction, on a polycrystal, at low temperature (quoted by Amato et al., arXiv:cond-mat/0205617, 2002).", "The measured ordered moment of its Yb atoms is 1.4 μB, at a low temperature, by neutron diffraction, on a polycrystal (quoted by Amato et al., arXiv:cond-mat/0205617, 2002). In Yb the orbital moment adds to the spin and is the larger, so the measured moment can't be compared with a calculated spin, and any nearness of the two is chance.", "A real order can be non-collinear, or repeat over a longer distance than any of the few arrangements that are calculated.", "An ordered moment that is measured by neutrons includes the orbital part, and in an antiferromagnet is lowered by zero-point fluctuations of the spins, while a calculated one is the spin within a sphere.", "Measured: ordered moment 1.6 μB (for Yb, rare-earth Mössbauer spectroscopy)."], "structure": {"cell": {"a": 6.716}, "sites": [["Yb", "4a", 0, 0, 0], ["Pd", "8c", 0.25, 0.25, 0.25], ["Sn", "4b", 0.5, 0.5, 0.5]], "relaxed_in": "r²SCAN", "starting_structure": "a measured one from the Crystallography Open Database"}, "ground_state": {"method": "r²SCAN", "program": "dft", "energy_above_hull_meV_per_atom": 17}, "notes_on_the_results": {"notes": ["By their coarse meshes of k-points, the list's energies can be several meV off.", "The polarisation is averaged over about 0.1 eV, and is negative since it favours the minority spin.", "Its volume ends 8% larger than in the measured structure from which it began, which is beyond the usual error.", "The crystal lies 17 meV per atom above another structure of this formula, one built by analogy with a form of HoPd₂Sn, in space group P6_3/mmc.", "The magnetic order is undecided, since the lowest states are too close to rank with confidence. One of them has opposed spins and no net moment, and the values are for another.", "This is the lowest state found from five collinear starts. The list's distances and energies, per Yb, are from rougher runs with fewer k-points, on the structure relaxed from parallel spins. With the full k-points, and relaxed only where that promised a gain, the best other state lies 1.8 meV per Yb higher. The list leaves out the state without moments, which lies at +44."]}}